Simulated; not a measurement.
{"property": "adsorption energy", "adsorbate": "Htfac", "adsorbate_name": "trifluoroacetylacetone (enol)", "adsorbate_formula": "C5H5F3O2", "surface": "bare CoSi₂(111), ending in a Si–Co–Si trilayer", "series": ["Adsorption of the β-diketones on bare CoSi₂(111), ending in a Si–Co–Si trilayer, changing the end groups", "Adsorption of Htfac on bare silicides and aluminides, changing the compound"], "definition": "The energy of the slab with one adsorbate, less those of the relaxed clean slab and the free adsorbate, so that a negative one means binding. It has no zero-point, thermal or spin–orbit term.", "method": "Plane-wave PAW DFT, with a dipole correction and Gaussian smearing of 0.2 eV, extrapolated to none. r²SCAN+rVV10 relaxed the slabs at a cutoff of 570 eV with a shifted 3×3 mesh. rev-vdW-DF2 and vdW-DF2 each relaxed the lowest structure and its references again, with no search of its own (so a looser form may be lower in it) and with the slab scaled to its own lattice, at 510 eV (570 for vdW-DF2). The free adsorbate is in a box, at Γ with 0.01 eV of smearing, relaxed from a conformer that the learned potential OrbMol chose. The DFT code's cutoffs are the middle of a smooth edge, and its single points have its search for lower electronic states. The slab's runs have no spin.", "slab": "The slab was cut from the bulk crystal, with 3 Si–Co–Si trilayers. The lowest is held at the bulk's places. Its cell has 54 Si and 27 Co, and one adsorbate on one side, which is 0.91 per nm².", "search": "The learned potential PET-MAD with D3 and another learned potential proposed poses from 240 starts and 48 further moves. DFT took a few steps in 10 trials, and went on to relax 3. The search was for the whole molecule, and didn't look for its reactions, whose products may lie much lower. Starts were put in contact, so a barrier may lie between the gas and a structure here.", "known_errors": "This sort of face wasn't checked against measurements. On others r²SCAN+rVV10 mostly bound small adsorbates too strongly, with mean errors of 23% for atoms, radicals and CO on bare metals, 31% for other molecules there and 41% on bare conducting compounds. Against the RPA on its own structures, on Cu, Ru, Mo and TiN, r²SCAN+rVV10 bound molecules more strongly by 0.42 eV on average (44%, in 38 cases), and atoms and radicals by 0.45 eV (12%, in 17). rev-vdW-DF2 did so by 21% and 13%. In 70 random cases, two searches that were at least as thorough as this one differed by over 0.05 eV in five (by up to 1.2 eV, or about 50%), and in a sixth only one of them found a minimum with the molecule whole. So a lower structure is missed in a few per cent or more. In 25 cases, 1.3 to 2 times the area moved the energy by 0.02 eV on average (1%), and 0.19 at most. On ten metallic faces two more held layers moved CO's and O's energies by 0.06 eV on average (2%), and by 0.13 at most.", "notes": ["Relaxed again without the slab, the molecule ended 0.06 eV below its first form in r²SCAN+rVV10, and the energies count from that lower one, which needn't be the lower in the other functionals."], "doubts": ["Some of these results are doubtful; see the notes after them."], "adsorption_energy_eV": {"r²SCAN+rVV10": -1.71, "rev-vdW-DF2": -1.29, "vdW-DF2": -0.52}, "agreement": "The 3 functionals agree on the sign. They span 1.19 eV, or 70% of r²SCAN+rVV10's value.", "in_r²SCAN+rVV10": {"geometry": {"about": "A bond here is a distance within 0.4 Å of the sum of two covalent radii, or 0.3 Å with H.", "binding": "1 of its O is bonded to 1 Si of the surface; 2 of its C are each bonded to 1 Si of the surface. Within the adsorbate 1 O–H bond opened and 1 O–H bond formed.", "bonds_to_the_surface": {"adsorbate O (which had bonds to 1 C and 1 H) to surface Si": {"ang": [1.72], "bond_index_ICOBI": [0.63]}, "adsorbate C (which had bonds to 2 C and 1 O) to surface Si": {"ang": [2.04], "bond_index_ICOBI": [0.71]}, "adsorbate C (which had bonds to 2 C and 1 H) to surface Si": {"ang": [2.14], "bond_index_ICOBI": [0.5]}}, "height_of_its_lowest_O_over_the_outermost_Si_ang": 1.41, "largest_move_in_the_slab_but_for_H_ang": {"Co": 0.82}, "shortest_distance_to_its_periodic_images_ang": 5.07}, "parts_of_the_energy_eV": {"straining_the_slab": 0.89, "straining_the_adsorbate": 3.15, "between_its_periodic_images_without_the_slab": -0.02, "joining_the_two_in_those_shapes": -5.73}, "rVV10's_term_within_the_whole_eV": -0.63, "bader_charges_e": {"net_on_the_adsorbate's_atoms": -1.42, "at_its_closest_bonds_before_and_after": {"adsorbate O (which had bonds to 1 C and 1 H)": [-1.16, -1.35], "adsorbate C (which had bonds to 2 C and 1 O)": [0.95, 0.02], "adsorbate C (which had bonds to 2 C and 1 H)": [-0.03, -0.39], "surface Si": [0.41, 0.99]}}, "dipole_of_the_free_adsorbate_debye": 4.18, "work_function_clean_and_covered_eV": [5.33, 4.6], "other_relaxed_structures": [{"binding": "1 of its O is bonded to 1 Si of the surface; 1 of its C is bonded to 1 Co of the surface; 1 of its C is bonded to 1 Si of the surface. Within the adsorbate 1 O–H bond opened and 1 O–H bond formed.", "closest_bonds": ["adsorbate O (which had bonds to 1 C and 1 H) to surface Si, 1.72 Å", "adsorbate C (which had bonds to 2 C and 1 O) to surface Co, 2.05 Å"], "energy_from_the_same_zero_eV": -1.52}], "structure": {"about": "In Å, from the slab's nearest atom, with z along the outward normal.", "cell_ang": [[11.259, 0.0, 0.0], [-5.629, 9.75, 0.0], [0.0, 0.0, 29.0]], "adsorbate": ["C 4.20 -0.87 3.23", "C 2.93 -0.36 2.68", "O 1.88 -1.08 2.95", "C 2.88 0.80 1.87", "C 1.56 1.55 1.69", "O 0.50 0.59 1.54", "C 1.24 2.33 2.96", "F 1.18 1.52 4.05", "F 2.19 3.24 3.21", "F 0.06 2.96 2.89", "H 4.20 -1.96 3.24", "H 5.06 -0.50 2.67", "H 4.28 -0.52 4.27", "H 3.74 1.46 2.03", "H 1.09 -0.63 2.54"], "nearest_atoms_of_the_slab": ["Si 0.00 0.00 0.00", "Si 1.70 2.83 0.10", "Si 3.53 -0.06 0.02", "Co 1.81 0.88 -1.28", "Si 5.49 3.17 0.18", "Co 5.49 0.98 -0.54", "Si -0.17 2.07 -1.36", "Co -2.00 0.97 -0.63", "Si 3.69 2.13 -1.24", "Si 7.36 -0.06 0.12", "Si -2.05 3.14 0.08", "Co -0.17 -2.25 -0.44", "Si 1.71 -3.38 0.22", "Si 1.72 -1.34 -1.22", "Si 5.43 -3.41 0.18", "Co -0.11 4.16 -0.52", "Co 3.53 4.19 -0.41", "Co 3.60 -2.28 -0.46"]}}, "as_the_other_functionals_relaxed_it": {"rev-vdW-DF2": {"lattice_longer_by_percent": 0.8, "bond_from_its_O_to_Si_ang": 1.74}, "vdW-DF2": {"lattice_longer_by_percent": 3.1, "binding": "1 of its O is bonded to 1 Si of the surface; 1 of its C is bonded to 1 Si of the surface. Within the adsorbate 1 O–H bond opened and 1 O–H bond formed.", "bond_from_its_O_to_Si_ang": 1.74}}, "orbital_levels_from_the_vacuum_eV": {"about": "An empty level within 1.2 eV of the vacuum is left out.", "r²SCAN+rVV10": {"free_adsorbate": {"highest_filled": -6.84, "lowest_empty": -3.04}}}, "notes_on_the_results": {"doubts": ["An atom of the slab more than 5 Å from the adsorbate moved by 0.6 Å, so the value may depend on the size of the cell."]}, "runs_below": "They are those on the slab with its adsorbate, and any that ran out of memory. The references' had like inputs, and are left out with their warnings. The first steps were stopped after six on purpose, which the DFT code can call a failure.", "run_times": ["relaxations with a learned potential, and not DFT (96 atoms): 45 s on one shared H100.", "search for poses with the learned potential PET-MAD-S 1.6.0 and D3 (96 atoms): 1,765 s on 16 vCPUs (AMD EPYC).", "r²SCAN+rVV10 first steps from several poses in the DFT code, 3 runs (96 atoms): 1,344 to 1,358 s each on 8 vCPUs (AMD EPYC, Intel Xeon).", "r²SCAN+rVV10 relaxation, 3 runs (96 atoms): 302 to 1,400 s each on 8 vCPUs (AMD EPYC, Intel Xeon).", "r²SCAN+rVV10 single point, 2 runs (96 atoms): 514 to 816 s each on 8 vCPUs (Intel Xeon).", "rev-vdW-DF2 relaxation (96 atoms): 1,674 s on 8 vCPUs (Intel Xeon).", "rev-vdW-DF2 single point (96 atoms): 176 s on 8 vCPUs (Intel Xeon).", "vdW-DF2 relaxation (96 atoms): 1,675 s on 8 vCPUs (Intel Xeon).", "vdW-DF2 single point (96 atoms): 399 s on 8 vCPUs (Intel Xeon)."]}